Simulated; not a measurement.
{"formula": "Ca3Be2(HPO4)2(PO4)2·4H2O", "space_group": "P-1", "property": "relaxed structure and formation energy", "method": {"name": "r²SCAN", "program": "dft", "known_error": "On oxides and halides in our tests, it missed measured formation enthalpies by 0.07 eV per atom and volumes by 1% on average. Its competing phases and elements may have used any of our builds. Put on one zero, their energies agreed within 0.13 meV per atom in nine of ten, but about one magnetic run in fifty ended in another state."}, "notes": ["The hull is built from a list of measured and predicted phases of these elements, in the same method. Most of those were relaxed by a learned potential and then loosely by DFT, which in a few left the potential's cell as it was.", "The formation energy leaves out zero-point energy, which matters with so much hydrogen.", "A label such as Ca1 counts that element's sites, in the structure's order.", "The gap in r²SCAN is typically 20 to 30% too narrow, by our tests."], "values": {"formation_energy_eV_per_atom": -2.222, "energy_above_hull_meV_per_atom": 0, "cohesive_energy_eV_per_atom": 4.98, "band_gap_eV": 6.14, "gap_is_direct": false, "least_direct_gap_eV": 6.17, "density_g_per_cm3": 2.58, "volume_Å3_per_atom": 9.79, "magnetic_order": "none", "dimensions_of_bonding": 3, "is_polar": false, "nearest_neighbours_Å": {"H–O": 0.98, "P–O": 1.52, "Be–O": 1.6, "Ca–O": 2.3}, "neighbours": {"Ca1": "6 O (2 at 2.31, 2 at 2.42 and 2 at 2.47 Å) [CaO₆ octahedron, angles 71 to 109°; 2 more O at 3.05 Å]", "Ca2": "8 O (7 at 2.30 to 2.53 and 1 at 2.97 Å)", "Be": "4 O (1 at 1.60, 1 at 1.61 and 2 at 1.63 Å) [BeO₄ tetrahedron, angles 105 to 115°]", "H1, H2, H3 and H4": "1 O at 0.98 Å, facing 1 O at 1.82 to 1.88 Å (O–H···O 161 to 171°)", "H5": "1 O at 1.00 Å, facing 1 O at 1.73 Å (O–H···O 169°)", "P1 and P2": "4 O at 1.52 to 1.58 Å", "O1": "1 P at 1.52 Å and 2 Ca at 2.30 and 2.51 Å", "O2": "1 P at 1.52 Å and 3 Ca (1 at 2.42, 1 at 2.47 and 1 at 2.97 Å)", "O3": "2 H at 0.98 Å (102° apart) and 2 Ca at 2.47 and 2.53 Å (Ca–O–Ca 107°)", "O4": "2 H at 0.98 Å (106° apart) and 1 Ca at 2.46 Å", "O5": "1 P at 1.54 Å and 1 Ca at 2.31 Å", "O6 and O7": "1 P at 1.54 to 1.56 Å, 1 Be at 1.60 to 1.63 Å and 1 Ca at 2.42 to 2.48 Å", "O8": "1 H at 1.00 Å and 1 P at 1.58 Å", "O9 and O10": "1 P at 1.52 to 1.54 Å and 1 Be at 1.61 to 1.63 Å"}, "shortest_distances_of_other_pairs_Å": {"Ca–P": 3.12, "Ca–Be": 3.51, "Be–Be": 3.8, "Ca–Ca": 3.81}, "lowest_mixture_of_other_formulas": [{"formula": "CaHPO4", "space_group": "P1", "share_of_atoms": 0.359, "formation_energy_eV_per_atom": -2.592, "structure_is_from": "the Materials Project"}, {"formula": "CaBe2(PO4)2", "space_group": "P2_1/c", "share_of_atoms": 0.333, "formation_energy_eV_per_atom": -2.91, "structure_is_from": "the Materials Project"}, {"formula": "H2O", "space_group": "Cmc2_1", "share_of_atoms": 0.308, "formation_energy_eV_per_atom": -1.045, "structure_is_from": "the Materials Project"}], "energy_above_that_mixture_meV_per_atom": 0}, "measured": ["Measured at an unlisted temperature: a = 7.061 Å, b = 7.328 Å, c = 7.696 Å, α = 101.87°, β = 94.90° and γ = 96.82° (Kampf, American Mineralogist 77, 848, 1992; COD 9001494). The relaxed volume is 0.7% smaller. In the measured cell, the relaxed fractional coordinates put every atom but H within 0.03 Å of its measured place, and every H within 0.42 Å. A measured place of H is often rough, above all where it was found with X-rays, which hardly see H and put it too near the atom that it is bonded to.", "Measured: density 2.56 g/cm³ (parafransoletite, X-ray cell).", "Measured: density 2.54 g/cm³ (parafransoletite, specific gravity).", "Measured: volume 9.86 Å³/atom (diffraction)."], "structure": {"cell": {"a": 7.04, "b": 7.312, "c": 7.671, "alpha": 101.74, "beta": 94.8, "gamma": 96.66}, "sites": [["Ca", "1a", 0, 0, 0], ["Ca", "2i", 0.0237, 0.2901, 0.6087], ["Be", "2i", 0.4843, 0.7344, 0.4192], ["H", "2i", 0.1705, 0.6505, 0.0308], ["H", "2i", 0.2815, 0.8171, 0.1697], ["H", "2i", 0.2723, 0.3595, 0.9534], ["H", "2i", 0.3718, 0.4814, 0.8324], ["H", "2i", 0.5028, 0.8453, 0.8818], ["P", "2i", 0.2691, 0.3565, 0.3016], ["P", "2i", 0.3164, 0.956, 0.6989], ["O", "2i", 0.0715, 0.4148, 0.332], ["O", "2i", 0.1158, 0.0123, 0.7137], ["O", "2i", 0.1497, 0.7578, 0.1244], ["O", "2i", 0.248, 0.4466, 0.8747], ["O", "2i", 0.2676, 0.2164, 0.1215], ["O", "2i", 0.3063, 0.8056, 0.5247], ["O", "2i", 0.3185, 0.2563, 0.4569], ["O", "2i", 0.365, 0.8634, 0.8627], ["O", "2i", 0.4228, 0.5241, 0.302], ["O", "2i", 0.4739, 0.122, 0.7143]], "relaxed_in": "r²SCAN", "before_relaxation": {"source": "a measured one from the Crystallography Open Database", "space_group": "P-1", "cell": {"a": 7.061, "b": 7.328, "c": 7.696, "alpha": 101.87, "beta": 94.9, "gamma": 96.82}, "sites": [["Ca", "1a", 0, 0, 0], ["Ca", "2i", 0.0228, 0.2897, 0.6085], ["Be", "2i", 0.4862, 0.7334, 0.4197], ["H", "2i", 0.154, 0.635, 0.067], ["H", "2i", 0.253, 0.817, 0.183], ["H", "2i", 0.287, 0.344, 0.902], ["H", "2i", 0.368, 0.504, 0.857], ["H", "2i", 0.482, 0.867, 0.871], ["P", "2i", 0.2675, 0.3563, 0.302], ["P", "2i", 0.3157, 0.957, 0.698], ["O", "2i", 0.0716, 0.4137, 0.3307], ["O", "2i", 0.1159, 0.0119, 0.7109], ["O", "2i", 0.1473, 0.7603, 0.1256], ["O", "2i", 0.248, 0.4479, 0.873], ["O", "2i", 0.2659, 0.2159, 0.1234], ["O", "2i", 0.3075, 0.805, 0.5267], ["O", "2i", 0.317, 0.2592, 0.4576], ["O", "2i", 0.3647, 0.8665, 0.8616], ["O", "2i", 0.4202, 0.5252, 0.3028], ["O", "2i", 0.4714, 0.1221, 0.7128]]}}, "notes_on_the_results": {"notes": ["DFT reaches this structure both by itself and after a learned potential has taken the relaxation's first steps. No distortion of lower symmetry was looked for, except any that an order of spins or orbitals brings, so the crystal may be unstable against one.", "Through its 6 O, Ca1 shares edges with 2 Ca, and corners with 2 Ca (Ca–O–Ca 121°) and 4 P. Through its 8 O, Ca2 shares edges with 3 Ca and 2 P, and corners with 1 Ca, 2 Be and 2 P. Through its 4 O, Be shares corners with 2 Ca and 4 P. Through its 4 O, each P shares an edge with 1 Ca, and corners with 2 Ca and 2 Be.", "The formation energy is relative to fcc Ca, hcp Be, H₂ molecules, black P (measured enthalpies usually start from red P or else from white P, which lies higher) and O₂ molecules.", "Another structure of this formula, one from the Materials Project in space group P2_1/c, is level with the crystal, and has nearly the same volume.", "The relaxed crystal is itself among the listed phases, one from the Materials Project, and the Materials Project or the COD lists a sample in its space group.", "No moments survive from a start with parallel spins.", "The band gap is indirect, from a point near k = (−0.28, 0.08, 0.5) to Γ. The least direct gap lies at Γ. Here k is in the reciprocal axes of the conventional cell."]}, "run_times": {"relaxation_and_ground_state": ["The learned potential PET-MAD, first guess at the structure, which DFT may not use (39 atoms): 17 s on 4 vCPUs (AMD EPYC).", "r²SCAN single point, 3 runs (39 atoms): from 14 s (36 k-points, spin-polarised) to 20 s (120 k-points) on 16 vCPUs (AMD EPYC), summing to 50 s.", "r²SCAN relaxation, 2 runs (39 atoms): 17 s (18 k-points, 8 steps) and 19 s (36 k-points, 7 steps) on 16 vCPUs (AMD EPYC).", "r²SCAN single point with band energies, 2 runs (39 atoms, 36 k-points): 14 s (bands at 22 k-points) and 29 s (bands at 105 k-points) on 16 vCPUs (AMD EPYC).", "Together these used 36 vCPU-minutes."]}}